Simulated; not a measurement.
{"formula": "NaFe(SeO4)2", "space_group": "C2/m", "property": "effective masses", "method": {"name": "r²SCAN+U without spin–orbit coupling or phonons, as the bare bands' conductivity masses, averaged over each edge's carriers at 300 K", "program": "The DFT code and BoltzTraP2 26.3.1"}, "notes": ["A carrier's mass is the harmonic mean over directions.", "The distance to the next band is the least at one k-point, among the states within 0.1 eV of the edge.", "The masses are averaged over magnetic domains.", "The moments are held in their order, which a real crystal may have lost at 300 K. Another order, even of nearly the same energy, can halve or double a heavy mass.", "Values are capped at 50 mₑ. A heavier mass is only rough, and the interpolation's noise can make it far too light.", "These masses can depend strongly on the U, and with the same U two codes differed by a quarter in one of our tests. Real carriers in such a crystal may hop as small polarons, which are left out.", "The remaining notes are on the crystal's structure and ground state.", "In our tests on oxides, the gap in r²SCAN with a U missed measured ones by 0.5 eV on average, and was about as often too wide as too narrow.", "r²SCAN+U can choose the wrong magnetic order, or give one to a crystal that really has none."], "caution": "Some of these results are doubtful; see the notes after them.", "values": {"electron_mass_mₑ": 9.5, "electron_masses_by_direction_mₑ": {"along a": 4.6, "along b": 10, "normal to the ab plane": "over 50"}, "electron_density_of_states_mass_mₑ": 12, "effective_density_of_conduction_states_at_300_K_per_cm3": 1.1e+21, "distance_to_the_next_conduction_band_of_its_spin_eV": 0.12, "hole_mass_mₑ": 3.1, "hole_masses_by_direction_mₑ": {"along b": 2.1, "at 19° from [10−1]": 2.3, "at 11° from [101]": 30}, "hole_density_of_states_mass_mₑ": 4.4, "effective_density_of_valence_states_at_300_K_per_cm3": 2.3e+20, "distance_to_the_next_valence_band_of_its_spin_eV": 0.11}, "structure": {"cell": {"a": 8.241, "b": 5.465, "c": 7.124, "beta": 91.63}, "sites": [["Na", "2a", 0, 0, 0], ["Fe", "2c", 0, 0, 0.5], ["Se", "4i", 0.3626, 0, 0.7251], ["O", "4i", 0.2374, 0, 0.54], ["O", "4i", 0.2804, 0, 0.9266], ["O", "8j", 0.0194, 0.2538, 0.2925]], "relaxed_in": "r²SCAN+U (U = 2.5 eV on Fe)", "starting_structure": "a measured one from the Crystallography Open Database"}, "ground_state": {"method": "r²SCAN+U", "program": "dft", "energy_above_hull_meV_per_atom": 0, "magnetic_order": "antiferromagnetic"}, "notes_on_the_results": {"notes": ["Electrons: 4.57 mₑ along a, 10.4 along b and 750 normal to the ab plane, with a harmonic mean of 9.47. Their density-of-states mass, with all bands and valleys, is 12.1 mₑ. At the edge's own wavevector, the next band of its spin lies 0.23 eV higher. Among the states within 0.1 eV of the edge, that vertical distance falls to about 0.12 eV.", "The magnetic cell is twice as large as the crystal's primitive cell. That folds the bands, so the next band can be the same one, brought from another wavevector."], "on_the_method": {"known_error": "We have no test on magnets or on bands as narrow as its electrons' and holes', whose masses depend strongly on the functional and the U, and whose real carriers often hop as small polarons."}}, "run_times": {"this_property": ["r²SCAN+U single point with band energies, 5 runs (24 atoms, 144 k-points, spin-polarised): from 27 s (bands at 85 k-points) to 92 s (bands at 320 k-points) on 16 vCPUs (AMD EPYC), summing to 5.1 min.", "BoltzTraP2, band interpolation and Boltzmann transport (24 atoms, 16 bands, 390 irreducible k-points): 9 s on 4 vCPUs (Intel Xeon).", "Together these used 83 vCPU-minutes."]}}